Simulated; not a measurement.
{"defect": "interstitial H", "place": "0.4 Å into the amorphous Al₂O₃ from interface 1, SnO(001) under amorphous Al₂O₃", "stack": "amorphous Al₂O₃ on SnO(001)", "series": ["interstitial H in a stack of amorphous Al₂O₃ on SnO(001), by its depth at interface 1, SnO(001) under amorphous Al₂O₃"], "model": "The clean cell has 221 atoms and is 10.7 × 10.7 Å in the plane. It repeats 15 Å of SnO and 13 Å of amorphous Al₂O₃, with no vacuum. The periodic stack has 15 Å of SnO(001), at its own lattice, and 13 Å of amorphous Al₂O₃, with two abrupt interfaces and no hydrogen. The glass was melted and quenched between the crystal's faces, with springs to keep the crystal whole, on the learned potential NEP89, and then annealed on the learned potential PET-MAD, while a restraint kept the layers from polarising along the normal. This one was chosen from 8 that r²SCAN+rVV10 relaxed, by their energies, gaps, built-in fields and odd coordinations. r²SCAN+rVV10 aged it by keeping whichever of 350 local disturbances lowered it, and relaxed its atoms and its period. Every Sn keeps its four O neighbours, and the outer ones' lone pairs face the glass. Three of those bond to Al, at 2.65 to 2.96 Å, and no other bond crosses. The disorder of so small a cell leaves a built-in field of about 0.2 V/nm in the SnO, in r²SCAN+rVV10. It is one model of many possible local structures.", "method": "Plane-wave PAW DFT in our DFT code, with waves that fade out about a cutoff of 510 eV and end at 561, the one k-point (¼, ¼, ¼) and 0.01 eV of Gaussian smearing. The meta-GGA r²SCAN and the screened hybrid HSE06 each relaxed all the atoms, at a fixed lattice. In this stack r²SCAN has rVV10 and HSE06 has D3(BJ), and the others have no dispersion. The learned potential PET-MAD, which knows no charge, relaxed 78 starts near this site and proposed 32 forms. Rough neutral single points, and then the relaxed states' orbitals, suggested which charges could be stable with the Fermi level between about -1.6 and 2.4 eV on HSE06's scale below. No charge past ±4 was tried, nor past ±2 in a cell that differs from the clean one only by an O atom or an added H. r²SCAN relaxed the likeliest forms, and some that were built by rule, with the charge +1, 0 or −1. In each charge that it held, it also relaxed any new form among the lowest two that another learned potential found from those forms and 32 or more distortions. That search had two rounds, whose starts and forms are counted together, repeats included. The second had more and other distortions, and handed up to twice as many forms to r²SCAN. In the end each charge's Gaussian was moved across the layers from the defect's centre, by its fitted dipole over that charge and by 4 Å at most. The dipole was fitted again there, and that correction is the one used unless it gave a lower energy. The forms were then ranked again. HSE06 relaxed the lowest of them and further starts, with the charge +1 or −1. Each charge's lowest state was then solved again, in every functional, with a free spin and a search for lower electronic states. A charge counts only if it stays at the defect. Its periodic images are removed by this study's own solution of Komsa and Pasquarello's model, with a Gaussian charge and a fitted dipole between layers of calculated permittivity, lined up at the far atoms. As a check, HSE06 relaxed each state again in a cell of twice the area, without that search. A layer's band edges are calculated apart, in the same functional on a k-mesh, and lined up by the potential at its inner atoms. They are the bulk material's, and lack a thin layer's confinement, though a monolayer's are those of the lone sheet. A crystal's have r²SCAN's shift from spin–orbit coupling, which nothing else has, and a glass's lie in the tails of its bands. No energy has vibrations or temperature.", "known_errors": "Against 10 measured levels of dangling bonds at Si and SiC under SiO₂, HSE06 was 0.58 eV off on average (28% of the gap). That failed our check, as it did no better between like cases than predicting no change. On Si its +1/0 levels were on average 0.31 eV too low (28%), and its 0/−1 levels 0.13 eV too high (12%). On SiC those of a C adatom over a second-layer C, which may not be the measured centre, were 2.01 eV too high (62%). Against 46 measured levels of main-group defects in bulk crystals, placed in the middle of such stacks' channels, HSE06 gave a value for 43, and was 0.13 eV off on average (7% of the gap). That missed our marks, but beat predicting no change between like cases. Against 24 measured levels of transition metals placed likewise, HSE06 was 0.18 eV off on average (13% of the gap). That passed our check. Against 9 measured levels in insulators, which are less surely assigned, HSE06 gave a value for 7, and was 0.54 eV off on average (8% of the insulator's calculated gap), mostly too low. That missed our marks, but beat predicting no change between like cases. Against 36 measured valence offsets at insulators, HSE06 was 0.73 eV off on average (36% of their size), mostly too low. That missed our marks, but beat predicting no change between like cases. HSE06's isotropic hyperfine couplings were a median of 22% from 9 measured ones. That missed our marks, but beat predicting no change between like cases. A 4×4 k-mesh moved r²SCAN's formation energies of seven defects by up to 0.03 eV (about 1%) in a stack on Si that is 12 Å wide, and a Si vacancy's by 0.18 eV (about 5%) in one of 11 Å. The search for forms had one round unless the method says two, and it can miss a lower one, above all in a glass. After one round, a harder search put some charge over 0.1 eV lower in r²SCAN in 18 of 70 random defects, by 0.55 eV on average (19% of those formation energies) and up to 1.3. After two, a third round did so in 8 of 50 others, by 0.47 eV on average (23% of those formation energies) and up to 1.0. A state with fewer than two unpaired electrons had our DFT code's light search for lower electronic states, and its standard one lowered none of 180 such states. In 139 defects, VASP's r²SCAN levels on the same structures differed by 0.02 eV on average (0.8% of the first layer's HSE06 gap).", "notes": ["The defect may have further levels in its own layer's wider gap, since a charge whose orbital lies in the bands of SnO can't be kept on it here.", "At a level outside the gap of SnO, one of the two charges would in time give its carrier to those bands. It stays at the defect here, since this thin cell's gap is wider or its own atoms hold it."], "conventions": "Edges, levels and orbitals count from each functional's own valence edge of SnO, where that layer comes nearest to the defect. A formation energy has the Fermi level there, and exchanges atoms with H₂ molecules. Atoms keep their numbers in the clean stack. The near atoms' places count from the defect's centre, with z across the layers. Each is at its periodic image nearest that, so a bond may cross the cell's edge. An IAO charge is an atom's charge in our DFT code's intrinsic atomic orbitals. A distortion includes any shift of whole layers against each other, which so small a cell can exaggerate.", "band_edges_eV": {"HSE06": {"SnO": {"valence": 0.0, "conduction": 0.24}, "amorphous Al₂O₃": {"valence": -2.99, "conduction": 2.45}}, "HISS": {"SnO": {"valence": 0.0, "conduction": 0.4}, "amorphous Al₂O₃": {"valence": -3.59, "conduction": 2.92}}, "TASK": {"SnO": {"valence": 0.0, "conduction": 0.43}, "amorphous Al₂O₃": {"valence": -2.58, "conduction": 3.54}}, "r²SCAN": {"SnO": {"valence": 0.0, "conduction": -0.01}, "amorphous Al₂O₃": {"valence": -2.33, "conduction": 1.96}}, "G₀W₀ from HSE06, in the bulk crystal, on HSE06's scale, with no like correction to the defect's levels": {"known_error": "G₀W₀'s edges aren't shown to be better than the hybrids'. It has no vertex terms or vibrations, its gap of Si is 1.41 eV, or 26% over the 1.12 measured at room temperature, and a start from r²SCAN made seven crystals' gaps 6 to 15% narrower.", "SnO": {"valence": -0.73, "conduction": 0.07}}}, "lowest held charges as the Fermi level rises through the gap of SnO": {"HSE06": ["+1"], "HISS": ["+1"], "TASK": ["+1", "−1"], "r²SCAN": ["+1"]}, "charge_transition_levels": [{"charges": "+1/−1", "eV": {"HSE06": 0.72, "HISS": 0.87, "TASK": 0.27, "r²SCAN": 0.45}, "against SnO": {"over the conduction edge": ["HSE06", "HISS", "r²SCAN"], "in the gap": ["TASK"]}, "in_HSE06": {"both_charges_can_be_the_lowest": true, "mass_weighted_distortion_angstrom_root_u": 13.2, "that without the shift of the whole SnO against the rest": 10.9, "note": "The two charges differ in their bonds, so the distortion and any relaxation energy include that rebonding, which may have a barrier.", "from the edges of SnO, eV": {"over_valence": 0.72, "under_conduction": -0.47}, "from the edges of amorphous Al₂O₃, eV": {"over_valence": 3.7, "under_conduction": 1.73}, "eV in a cell of twice the area": 0.72}}], "charge_states": [{"charge": "+1", "formation_energy_eV": {"HSE06": -0.15, "HISS": -0.23, "r²SCAN": 0.11}, "in_HSE06": {"net_spin_moment_mu_B": 0, "atoms": [{"atom": "H222", "bonds_angstrom": {"O179": 0.983}, "iao_charge": 0.37}, {"atom": "Al99", "bonds_angstrom": {"O184": 1.764, "O189": 1.781, "O203": 1.797, "O151": 1.815}, "bond_angles_degrees": [84.9, 103.8, 110.9, 117.0, 117.6, 122.6], "iao_charge": 1.38, "iao_charge_in_the_clean_stack": 1.35}, {"atom": "O209", "bonds_angstrom": {"Al131": 1.664, "Al130": 1.726}, "bond_angles_degrees": [139.9], "iao_charge": -0.95, "iao_charge_in_the_clean_stack": -0.93}, {"atom": "Al119", "bonds_angstrom": {"O200": 1.715, "O181": 1.783, "O188": 1.79, "O177": 1.793}, "bond_angles_degrees": [91.1, 105.3, 106.4, 108.9, 112.6, 129.2], "iao_charge": 1.36, "iao_charge_in_the_clean_stack": 1.34}, {"atom": "O160", "bonds_angstrom": {"Al121": 1.809, "Al112": 1.831, "Al136": 1.844}, "bond_angles_degrees": [98.5, 110.2, 137.4], "iao_charge": -0.89, "iao_charge_in_the_clean_stack": -0.91}, {"atom": "Al136", "bonds_angstrom": {"O199": 1.733, "O179": 1.774, "O178": 1.774, "O160": 1.844}, "bond_angles_degrees": [84.5, 97.8, 98.5, 115.7, 128.8, 131.6], "iao_charge": 1.4, "iao_charge_in_the_clean_stack": 1.35}, {"atom": "O215", "bonds_angstrom": {"Al114": 1.695, "Al124": 1.752}, "bond_angles_degrees": [136.2], "iao_charge": -0.94, "iao_charge_in_the_clean_stack": -0.9}], "new_bonds_angstrom": {"Al136–O160": 1.84, "O179–H222": 0.98}, "broken_bonds_angstrom": {"Al99–O209": 2.93, "Al119–O160": 2.85, "Al136–O215": 2.81}, "largest_move_of_a_host_atom_angstrom": {"within 5 Å": 0.8, "beyond": 0.33}, "included_correction_for_periodic_images_eV": 0.09, "near_atoms_angstrom": {"H222": [0.0, 0.0, 0.0], "O179": [0.53, -0.39, 0.73], "Al136": [-0.08, -1.85, 1.52], "Al131": [1.26, 0.81, 1.9], "Sn48": [-0.81, 0.63, -2.24], "O209": [0.83, 2.39, 1.59], "O215": [-2.68, -0.98, 0.89], "O199": [-0.97, -2.94, 0.5], "O189": [0.22, 0.35, 3.28], "O90": [0.58, -0.71, -3.3], "Sn46": [1.99, -2.06, -2.18], "O160": [1.38, -2.2, 2.59], "O216": [2.95, 0.24, 2.28], "O178": [-1.01, -2.08, 3.01], "Al124": [-2.86, -2.6, 0.24], "O87": [0.47, 1.98, -3.32], "O82": [-2.11, -0.74, -3.37], "Al114": [-3.57, 0.03, 1.92], "Al130": [-0.39, 3.53, 2.02], "Al121": [2.83, -1.3, 3.19], "Al99": [0.23, 1.75, 4.39], "Al112": [0.51, -3.01, 3.98], "O203": [-0.39, 3.37, 3.91], "O151": [-0.83, 0.72, 5.44], "O188": [3.94, -2.64, 3.03], "O184": [1.86, 2.08, 4.97], "Al119": [3.2, -4.24, 3.36], "O177": [1.91, -3.96, 4.57], "O200": [3.19, -5.27, 1.99], "O181": [4.5, -5.21, 4.11]}}, "change of HSE06's formation energy in a cell of twice the area, eV": 0.02, "higher_forms_without_the_electronic_search": {"r²SCAN": [{"eV_higher": 0.05, "net_spin_moment_mu_B": 0, "new_bonds_angstrom": {"O179–H222": 0.98}, "broken_bonds_angstrom": {"Al99–O209": 2.91, "Al119–O160": 2.46}}, {"eV_higher": 0.16, "net_spin_moment_mu_B": 0, "new_bonds_angstrom": {"O160–H222": 1.02}, "broken_bonds_angstrom": {"Al99–O209": 2.95, "Al119–O160": 2.65}}, {"eV_higher": 0.21, "net_spin_moment_mu_B": 0, "new_bonds_angstrom": {"O160–H222": 1.0}, "broken_bonds_angstrom": {"Al119–O160": 2.61}}, {"eV_higher": 0.71, "net_spin_moment_mu_B": 0, "new_bonds_angstrom": {"O199–H222": 0.97}, "broken_bonds_angstrom": {"Al124–O199": 3.17}}]}}, {"charge": "−1", "formation_energy_eV": {"HSE06": 1.28, "HISS": 1.51, "r²SCAN": 1.01}, "in_HSE06": {"net_spin_moment_mu_B": 0, "atoms": [{"atom": "H222", "bonds_angstrom": {"Al131": 1.65}, "iao_charge": -0.3}, {"atom": "Al131", "bonds_angstrom": {"H222": 1.65, "O179": 1.74, "O209": 1.781, "O216": 1.883}, "bond_angles_degrees": [100.4, 102.6, 106.9, 113.5, 114.7, 116.4], "iao_charge": 1.13, "iao_charge_in_the_clean_stack": 1.35}, {"atom": "O189", "bonds_angstrom": {"Al99": 1.854, "Al142": 1.932, "Al121": 2.075}, "bond_angles_degrees": [94.1, 126.8, 129.4], "iao_charge": -0.89, "iao_charge_in_the_clean_stack": -0.92}], "new_bonds_angstrom": {"Al121–O189": 2.08, "Al131–H222": 1.65}, "broken_bonds_angstrom": {"Al131–O189": 2.42}, "largest_move_of_a_host_atom_angstrom": {"within 5 Å": 0.65, "beyond": 0.23}, "included_correction_for_periodic_images_eV": 0.06, "near_atoms_angstrom": {"O179": [0.42, -0.55, 0.65], "Al131": [1.43, 0.72, 1.27], "Al136": [-0.76, -1.59, 1.24], "Sn48": [-0.88, 0.75, -1.96], "H222": [2.06, 1.39, -0.1], "O215": [-2.53, -1.08, 0.91], "O209": [0.56, 2.01, 2.13], "O90": [0.51, -0.57, -3.06], "O199": [-1.17, -3.06, 0.37], "Sn46": [1.94, -1.95, -1.96], "O189": [0.69, -0.17, 3.4], "O216": [3.02, 0.18, 2.13], "O87": [0.43, 2.13, -3.07], "O178": [-0.97, -2.2, 2.92], "O82": [-2.19, -0.7, -3.27], "Al124": [-2.99, -2.76, 0.2], "O160": [1.62, -2.7, 2.71], "Al121": [2.49, -1.2, 3.2], "Al99": [0.47, 1.58, 3.95], "Al142": [-0.98, -0.77, 4.16]}}, "change of HSE06's formation energy in a cell of twice the area, eV": 0.03, "higher_forms_without_the_electronic_search": {"HSE06": [{"eV_higher": 0.03, "net_spin_moment_mu_B": 0, "new_bonds_angstrom": {"Sn46–H222": 1.86}, "broken_bonds_angstrom": {"Sn46–O68": 3.27, "Sn46–O84": 3.3}}], "r²SCAN": [{"eV_higher": 0.04, "net_spin_moment_mu_B": 0, "new_bonds_angstrom": {"Sn44–H222": 2.03}, "broken_bonds_angstrom": {"Sn44–O86": 3.09, "Sn44–O89": 3.04}}, {"eV_higher": 0.11, "net_spin_moment_mu_B": 0, "new_bonds_angstrom": {"Sn46–H222": 1.86}, "broken_bonds_angstrom": {"Sn46–O68": 3.27, "Sn46–O84": 3.3}}, {"eV_higher": 0.2, "net_spin_moment_mu_B": 0, "new_bonds_angstrom": {"Sn46–H222": 1.87}, "broken_bonds_angstrom": {"Sn46–O68": 3.13, "Sn46–O90": 3.16}}, {"eV_higher": 0.23, "net_spin_moment_mu_B": 0, "new_bonds_angstrom": {"Sn45–H222": 1.88}, "broken_bonds_angstrom": {"Sn45–O71": 3.03, "Sn45–O88": 3.04}}, {"eV_higher": 0.48, "net_spin_moment_mu_B": 0, "new_bonds_angstrom": {"Al136–O160": 1.98, "Al136–H222": 1.65}, "broken_bonds_angstrom": {"Al119–O160": 2.46, "Al124–O217": 2.79, "Al136–O215": 3.46}}, {"eV_higher": 1.62, "net_spin_moment_mu_B": 0, "new_bonds_angstrom": {"Al121–H222": 1.77, "Al131–H222": 1.76}}]}}], "charges_tried_and_not_held": {"r²SCAN": {"0": "an electron lay in the stack's own empty states, wholly or in part"}}, "agreement_of_the_functionals": {"formation_energies_of_one_sign": "1 of 2"}, "run_times": ["r²SCAN relaxation in our DFT code (221 atoms): 80 s on 16 vCPUs (AMD EPYC).", "search of the defect's forms with the learned potential PET-MAD, 2 runs (222 atoms): 460 to 491 s each on 16 vCPUs (AMD EPYC).", "r²SCAN single point with a search for lower states in our DFT code (221 atoms): 106 s on 16 vCPUs (AMD EPYC).", "r²SCAN rough single points on the proposed forms in our DFT code, 5 runs (222 atoms): 119 to 138 s each on 16 vCPUs (AMD EPYC 9755, Intel Xeon 6975P-C).", "r²SCAN relaxation in our DFT code, 22 runs (221 to 222 atoms): 11 to 26 s each on one H100.", "relaxations with a learned potential, and not DFT, 4 runs (222 atoms): 10 to 17 s each on one shared H100.", "r²SCAN single point with a search for lower states in our DFT code, 3 runs (222 atoms): 12 s each on one H100.", "HSE06 relaxation in our DFT code (221 atoms): 338 s on 16 vCPUs (AMD EPYC).", "HSE06 single point with a search for lower states in our DFT code (221 atoms): 36 s on one H200.", "HSE06 relaxation in our DFT code, 7 runs (222 to 443 atoms): 19 to 44 s each on one H100.", "HSE06 single point with a search for lower states in our DFT code, 3 runs (222 atoms): 35 to 37 s each on one H100.", "HISS single point with a search for lower states in our DFT code, 2 runs (222 atoms): 51 to 52 s each on one H100.", "HISS single point with a search for lower states in our DFT code (221 atoms): 60 s on one H200.", "TASK single point with a search for lower states in our DFT code, 2 runs (222 atoms): 11 to 13 s each on one H100.", "TASK single point with a search for lower states in our DFT code (221 atoms): 124 s on 16 vCPUs (AMD EPYC)."]}